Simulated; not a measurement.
{"formula": "HoN", "space_group": "Fm-3m", "property": "lattice thermal conductivity", "of": {"temperature_K": 600}, "method": {"name": "the phonons' Boltzmann equation with three-phonon, four-phonon and isotope scattering, and wave-like tunnelling between branches, on forces from r²SCAN", "program": "Our DFT code, phono3py 4.13 and FourPhonon 1.3, with our own scripts for the force constants", "known_error": "In our test of r²SCAN near 300 K on 44 crystals that are bonded in three dimensions, it lay typically 13% above single crystals' measured values and 50% above polycrystals', and one in ten was off by a factor of 2."}, "notes": ["In our runs in r²SCAN the transverse optical mode of such rare-earth nitrides was soft, and imaginary in LaN, NdN and SmN, whose measured structures are cubic. Other calculations also find cubic LaN unstable at 0 K, but stable at 500 K (Chen et al., arXiv:2104.12879). So the real mode may be much stiffer at room temperature, and any value that rests on it is doubtful.", "The conductivity is a mean over directions, for the perfect lattice as it is at 0 K, whether or not that survives to this temperature.", "The force constants were fitted to the forces in 72 randomly displaced supercells, with Born charges found by perturbation theory in our DFT code with r²SCAN.", "The strongest bonds set the cubic forces' share, which says little of a loosely held atom.", "The carriers' medians are weighted by the heat that each mode carries, and that of the free path needn't be the product of the other two. These medians follow whichever modes still carry the heat, so more scattering can raise them.", "Branches are counted from the lowest at each wavevector.", "The phonons' mesh has 9,261 wavevectors, and a listed mode's share of the heat is that of all its equivalent wavevectors together. The modes nearest Γ also stand for the longer waves that the mesh misses, so their shares, and those of the lowest frequencies, depend on the mesh. The four-phonon rates are sampled at random, so the lifetime and share of a mode that is scattered mostly that way can be far off.", "Tunnelling between branches is in the conductivity, and is left out of the shares of the heat and of the medians.", "The grains' walls are taken to scatter every phonon.", "The 4f levels of Ho, which scatter phonons and hold heat in a real crystal, are left out.", "Wavevectors q are in the reciprocal axes of the conventional cell.", "Our tests of these vibrations against measurement had no crystal with a partly filled 4f shell in the core.", "The remaining notes are on the crystal's structure and ground state.", "Ho is calculated as trivalent, with its 4f electrons held in the core, so their moment and levels are left out. Its PAW file is pslibrary's, regenerated with an added f projector that was set by agreement with VASP."], "caution": "The crystal's structure or ground state is in some doubt; see the notes after the results.", "values": {"conductivity_W_per_m_K": 9.4, "isotopically_pure_conductivity_W_per_m_K": 9.4, "conductivity_in_100_nm_grains_W_per_m_K": 7.5, "frequency_below_which_heat_is_carried_in_100_nm_grains_cm-1": {"50%": 126, "90%": 360}, "percent_of_heat_by_the_lowest_three_branches_in_100_nm_grains": 82, "lattice_thermal_diffusivity_mm2_per_s": 3.4, "isochoric_heat_capacity_MJ_per_m3_K": 2.77, "heat_carriers": {"median_free_path_nm": 11, "median_speed_km_per_s": 2.9, "median_lifetime_ps": 4.4, "percent_of_heat_capacity_that_carries_half_the_heat": 5.2}, "frequency_below_which_heat_is_carried_cm-1": {"50%": 116, "90%": 346}, "percent_of_heat_by_frequency_cm-1": {"0 to 50": 17, "50 to 100": 23, "100 to 150": 34, "150 to 200": 10, "200 to 250": 1, "250 to 300": 1, "300 to 350": 4, "350 to 400": 6, "over 400": 4}, "percent_of_heat_by_branch": {"1": 16, "2": 36, "3": 34, "4": 5, "5": 7, "6": 3}, "modes_that_carry_the_most_heat": [{"branch": 3, "at": "q = (1/21, 1/21, 1/21)", "equivalent_wavevectors": 8, "frequency_cm-1": 33, "speed_km_per_s": 5.8, "lifetime_ps": 57, "percent_of_heat": 4.8}, {"branch": 1, "at": "q = (2/21, 0, 0)", "equivalent_wavevectors": 6, "frequency_cm-1": 23, "speed_km_per_s": 3.4, "lifetime_ps": 110, "percent_of_heat": 2.2}, {"branch": 2, "at": "q = (2/21, 0, 0)", "equivalent_wavevectors": 6, "frequency_cm-1": 23, "speed_km_per_s": 3.4, "lifetime_ps": 110, "percent_of_heat": 2.2}, {"branch": 2, "at": "q = (2/21, 2/21, 0)", "equivalent_wavevectors": 12, "frequency_cm-1": 32, "speed_km_per_s": 3.3, "lifetime_ps": 63, "percent_of_heat": 1.9}, {"branch": 3, "at": "q = (1/7, 1/21, 1/21)", "equivalent_wavevectors": 24, "frequency_cm-1": 62, "speed_km_per_s": 5.5, "lifetime_ps": 8.6, "percent_of_heat": 1.4}, {"branch": 3, "at": "q = (2/21, 2/21, 0)", "equivalent_wavevectors": 12, "frequency_cm-1": 54, "speed_km_per_s": 5.7, "lifetime_ps": 14, "percent_of_heat": 1.3}, {"branch": 3, "at": "q = (5/21, 1/7, 1/21)", "equivalent_wavevectors": 48, "frequency_cm-1": 107, "speed_km_per_s": 4.8, "lifetime_ps": 5.6, "percent_of_heat": 1.2}, {"branch": 3, "at": "q = (1/7, 1/7, 1/21)", "equivalent_wavevectors": 24, "frequency_cm-1": 82, "speed_km_per_s": 5.4, "lifetime_ps": 8.7, "percent_of_heat": 1.2}], "heat_capacity_weighted_anharmonic_linewidth_percent_of_frequency": 3.8, "cubic_forces_at_classical_thermal_displacements_percent_of_harmonic": 16, "four_phonon_percent_of_heat_carrying_phonons_scattering": 21, "tunnelling_percent_of_conductivity": 2}, "structure": {"cell": {"a": 4.852}, "sites": [["Ho", "4a", 0, 0, 0], ["N", "4b", 0.5, 0.5, 0.5]], "relaxed_in": "r²SCAN", "starting_structure": "a measured one from the Crystallography Open Database"}, "ground_state": {"method": "r²SCAN", "program": "our DFT code", "energy_above_hull_meV_per_atom": 0, "magnetic_order_without_4f_moments": "none"}, "notes_on_the_results": {"notes": ["The conductivity would be 35% higher without four-phonon scattering, and 5% lower in the relaxation-time approximation.", "Our own correction for the longest sound waves, which phono3py's mesh samples poorly, gives 5% of the conductivity.", "By the fitted force constants, the lowest optical mode at Γ is 187 cm⁻¹, with 92% of its kinetic energy on N; and the lowest mode of the waves that double the cell, at L, is 101 cm⁻¹, moving the atoms mostly across the wavevector, with 100% of its kinetic energy on Ho. A mode can be low because its atoms are heavy, so these shares needn't show which atom is held most loosely.", "A separate calculation of its harmonic spectrum, by frozen waves, found no imaginary mode at its own wavevectors.", "The remaining notes are on the crystal's structure and ground state.", "In r²SCAN, a gap as narrow as this crystal's is often half the real one, or less."]}, "run_times": {"this_property": ["Drawing of randomly displaced supercells: 1 s on 4 vCPUs (AMD EPYC).", "Our DFT code, r²SCAN single point, 66 runs: from 9 s (20 atoms, 80 k-points) to 37 s (30 atoms, 120 k-points) on 16 vCPUs (AMD EPYC), summing to 17 min.", "Our DFT code, r²SCAN single point, 10 runs: from 20 s (16 atoms, 70 k-points) to 23 s (18 atoms, 63 k-points) on 4 vCPUs (AMD EPYC), summing to 3.7 min.", "Our DFT code, r²SCAN DFPT permittivity and Born charges with their ground state (2 atoms, 9×9×9 k-mesh, 14×14×14 k-mesh for the field's response in a reduced basis, 18×18×18 k-mesh for the sum of the electric susceptibility): 28 s on 4 vCPUs (AMD EPYC).", "phono3py and FourPhonon, phonon Boltzmann transport with three-phonon scattering and randomly sampled four-phonon processes, after a fit of force constants to given forces (2 atoms, 9,261 three-phonon q-points): 94 s on 16 vCPUs (Intel Xeon).", "Together these used 5.2 vCPU-hours."]}}